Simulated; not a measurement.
{"formula": "KReOBr4", "space_group": "C2/m", "property": "electric field gradients and quadrupole couplings", "method": {"name": "r²SCAN+rVV10", "program": "dft", "known_error": "In our tests on 74 crystals, none a known magnet or with a U, 83 quadrupole couplings lay typically 10% from the measured ones, but small ones can be far off, and in four salts with nearly degenerate d orbitals Fe's Mössbauer splittings were mostly 1.6 to 3 times too large."}, "notes": ["The gradients are for atoms at rest. Vzz is the tensor's principal value of largest size. A coupling is the size of eQVzz/h, for the isotope's tabulated quadrupole moment Q (Stone, IAEA, INDC(NDS)-0833, 2021). A site's number counts its element's sites in the structure's order. The gradients are calculated with harder PAW data than usual, which can change the gradients at elements other than Re by about a tenth.", "Spin–orbit coupling is left out, which can move the gradients at and beside Re. In our tests it moved some heavy elements' by next to nothing, and Bi's in Bi₂Se₃ by over half.", "The gradients are those of the magnetic state, whose order, uneven filling of the orbitals or slight distortion can give a site a gradient or an asymmetry that the structure's symmetry forbids. Where it makes a site's atoms differ, the largest is given. An NQR line leaves out the hyperfine field of that order, which would split it.", "The remaining notes are on the crystal's structure and ground state.", "Without a U, r²SCAN+rVV10 can turn an insulating oxide or halide with moments into a metal.", "The magnetic orders were compared without spin–orbit coupling, which is strong on Re, and can change which is lowest.", "r²SCAN+rVV10 can give a metal moments that are too large, or that the real one lacks, and can choose the wrong order."], "structure": {"cell": {"a": 13.196, "b": 3.758, "c": 7.596, "beta": 107.45}, "sites": [["K", "2a", 0, 0, 0], ["Re", "2d", 0, 0.5, 0.5], ["O", "2c", 0, 0, 0.5], ["Br", "4i", 0.3555, 0, 0.1954], ["Br", "4i", 0.3609, 0, 0.6629]], "relaxed_in": "r²SCAN+rVV10", "starting_structure": "a calculated one, made by putting other elements into a structure from the Materials Project or the Crystallography Open Database and relaxing it with the learned potential PET-OMat"}, "values": {"sites": {"K": {"Vzz_1e21_V_per_m2": 0.84, "asymmetry": 0.79, "isotope": "39K", "quadrupole_coupling_size_MHz": 1.22, "highest_NQR_line_MHz": 0.672}, "Re": {"Vzz_1e21_V_per_m2": -37.2, "asymmetry": 0.1, "Vzz_axis": "along b (towards a neighbouring O)", "isotope": "187Re", "quadrupole_coupling_size_MHz": 1746, "highest_NQR_line_MHz": 523}, "O": {"Vzz_1e21_V_per_m2": 1.78, "asymmetry": 0.16, "isotope": "17O", "quadrupole_coupling_size_MHz": 1.1, "highest_NQR_line_MHz": 0.328}, "Br1": {"Vzz_1e21_V_per_m2": 34.8, "asymmetry": 0.06, "isotope": "79Br", "quadrupole_coupling_size_MHz": 260, "highest_NQR_line_MHz": 130}, "Br2": {"Vzz_1e21_V_per_m2": 33.9, "asymmetry": 0.07, "isotope": "79Br", "quadrupole_coupling_size_MHz": 253, "highest_NQR_line_MHz": 127}}}, "ground_state": {"method": "r²SCAN+rVV10", "program": "dft", "energy_above_hull_meV_per_atom": 18, "magnetic_order": "antiferromagnetic"}, "notes_on_the_results": {"notes": ["By Löwdin's projections, Re's d orbitals hold 5.15 electrons, and dxy + dx²−y² − (dxz + dyz)/2 − dz² is +0.39, with z along the axis of Vzz. These counts move charge from anions to cations, so they compare only between sites with like neighbours, and to about 0.03 electron. A positive imbalance makes Vzz more positive, but uneven p orbitals, which aren't counted, often outweigh it.", "At K, O, Br1 and Br2, a coarser mesh of k-points may change the gradient by up to a quarter, or by 0.04 × 10²¹ V/m² where it is small."]}, "run_times": {"this_property": ["r²SCAN+rVV10 single point with electric field gradients, 2 runs (14 atoms, spin-polarised, 800 eV cutoff): 11 min (576 k-points) and 12 min (300 k-points) on 16 vCPUs (Intel Xeon).", "r²SCAN+rVV10 single point (14 atoms, 300 k-points, spin-polarised): 61 s on 16 vCPUs (Intel Xeon).", "Together these used 6.3 vCPU-hours."]}}